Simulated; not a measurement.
{"formula": "Ba3Nb2O2(PO4)4", "space_group": "P-1", "property": "point defect", "of": {"defect": "F on O's site", "site": ["O", "2i", 0.232, 0.5691, 0.5956]}, "method": {"name": "HSE06 supercell at one k-point, with the atoms held where r²SCAN left them after a search in PBEsol, and corrected for its size", "program": "VASP 6.6.1, with our DFT code for the band gap and the permittivities, and pydefect 0.10.1 for the correction", "known_error": "Twenty donors' levels were 0.13 eV from measured ones on average, but the eight deeper than 0.1 eV were 0.3 off and the worst 1.2."}, "notes": ["The remaining notes are on the crystal's structure and ground state.", "In a wide-gap oxide of Ti, V, Nb, Ta, Mo or W, the gap in r²SCAN is typically 0 to 15% below the measured edge of absorption, by our tests."], "caution": "Some of these results are doubtful; see the notes after them.", "structure": {"cell": {"a": 4.943, "b": 8.986, "c": 9.564, "alpha": 87.42, "beta": 79.97, "gamma": 78.92}, "sites": [["Ba", "1a", 0, 0, 0], ["Ba", "2i", 0.5056, 0.7706, 0.4067], ["Nb", "2i", 0.2339, 0.6162, 0.7714], ["P", "2i", 0.2034, 0.6306, 0.1396], ["P", "2i", 0.3188, 0.1232, 0.2793], ["O", "2i", 0.034, 0.7525, 0.2406], ["O", "2i", 0.0462, 0.1871, 0.2169], ["O", "2i", 0.0652, 0.4902, 0.1396], ["O", "2i", 0.249, 0.0676, 0.4304], ["O", "2i", 0.232, 0.5691, 0.5956], ["O", "2i", 0.2558, 0.6919, 0.9878], ["O", "2i", 0.4677, 0.2608, 0.2865], ["O", "2i", 0.4881, 0.5718, 0.1913], ["O", "2i", 0.4935, 0.0011, 0.1797]], "relaxed_in": "r²SCAN", "starting_structure": "a measured one from the Crystallography Open Database"}, "values": {"stable_charges": null, "transition_levels": null}, "ground_state": {"method": "r²SCAN", "program": "our DFT code", "energy_above_hull_meV_per_atom": 0, "magnetic_order": "none"}, "notes_on_the_results": {"notes": ["Charges from +1 to −1 were calculated, in a supercell of 81 atoms whose images lie 11.1 Å apart. There, at one mean-value k-point, away from Γ, VASP relaxed twelve defect structures with PBEsol, and then, with r²SCAN, the best at each charge that the defect held. A relaxation stops, often at its first step in the second functional, once it is predicted to gain under 4 meV more in the first or 8 meV in the second, and that gain is counted. One that runs out of steps may have up to 50 meV left. The size correction (after Kumagai and Oba) uses a static permittivity of 8.2 to 12.4 by axis. Of three sites it is on the one that is lowest at a charge of +1, by 1.07 and 1.21 eV in PBEsol. Its other charges were started only there, and on another site its levels may differ. Of the nine sites that O has, only three were calculated.", "VASP then ran HSE06 on three of the defect's structures and on the perfect cell, with the atoms held. Those are the states that were stable in r²SCAN or might become so, and the hybrid hasn't tested any other charge. The valence-band top is the perfect cell's highest level, moved by r²SCAN's step from its k-point to the true top, and the gap of 4.9 eV is HSE06's by our DFT code.", "Its levels in HSE06 aren't settled, since not every run finished soundly.", "Counting from the valence-band top, the study from r²SCAN's energies, in the same gap, has (+1/0) at 3.47 eV.", "These further numbers aren't settled. By HSE06's own states, at +1 and 0, (+1/0) lies 1.64 eV below the conduction-band bottom."]}, "run_times": {"this_property": ["Our DFT code, r²SCAN single point (27 atoms, 24 k-points): 17 s on 4 vCPUs (AMD EPYC).", "Our DFT code, HSE06 single point with band energies (27 atoms, 16 k-points, bands at 1 k-point): 2.6 min on 16 vCPUs (AMD EPYC).", "Our DFT code, r²SCAN single point with band energies (27 atoms, 54 k-points, bands at 4 k-points): 11 s on 16 vCPUs (AMD EPYC).", "Our DFT code, r²SCAN DFPT Γ-point phonons, permittivity and Born charges with their ground state (27 atoms, 24 k-points, further k-points of its own for the field's response): 68 s on 16 vCPUs (AMD EPYC).", "pydefect, finite-size charge corrections, 13 runs: 2 to 3 s each on 4 vCPUs (AMD EPYC), summing to 31 s.", "Its runs, timed or not, include those on the perfect crystal, and the semilocal search for the defect's structures."]}}